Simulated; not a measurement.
{"series": "The ions of MoX, in the gas", "what_changes": "the ligand X", "about": "These values are gathered from the members' own records, and the series may have further members that aren't given here. A pair of members is compared in the methods that have both. The methods disagree on it if two put it in opposite orders, each by more than any stated margin, and it's otherwise too close to tell if one is within that margin. Signs are counted likewise. A percentage is null where the mean size is within the margin. Agreement between methods doesn't show that they're right.", "quantities": [{"quantity": "the vertical ionisation energy, in eV", "methods_and_checks": ["Single points in PySCF, in a triple-zeta basis with diffuse functions (quadruple zeta for CCSD(T)), on ωB97X-D3(BJ) structures, with a shared spin–orbit shift and, unless the value is vertical, zero-point energy. A member may never have been made. The check that follows covers only the members that are marked as within it. On 24 measured vertical ionisation energies of transition metals' compounds (d⁰ and d¹⁰ halides and oxides, metallocenes and two carbonyls), ωB97M-V is off by a mean of 0.22 eV (2.3%), which passes the limit of 5% that was set beforehand, as do its trends."], "members": [{"member": "MoCp (X = Cp)", "note": "It's within the check.", "ωB97M-V": 6.14, "PBE0-D3(BJ)": 6.13, "r²SCAN-D4": 6.2, "B2GP-PLYP-D3(BJ)": 6.09, "CCSD(T)": 6.18}, {"member": "Mo(MeCp) (X = MeCp, methylcyclopentadienyl)", "note": "It's within the check.", "ωB97M-V": 5.96, "PBE0-D3(BJ)": 5.96, "r²SCAN-D4": 6.06, "B2GP-PLYP-D3(BJ)": 5.92, "CCSD(T)": 6.04}, {"member": "Mo(EtCp) (X = EtCp, ethylcyclopentadienyl)", "note": "It's within the check.", "ωB97M-V": 5.92, "PBE0-D3(BJ)": 5.94, "r²SCAN-D4": 6.03, "B2GP-PLYP-D3(BJ)": 5.89, "CCSD(T)": 6.01}, {"member": "Mo(iPrCp) (X = iPrCp, isopropylcyclopentadienyl)", "note": "It's within the check.", "ωB97M-V": 5.91, "PBE0-D3(BJ)": 5.92, "r²SCAN-D4": 6.01, "B2GP-PLYP-D3(BJ)": 5.88}, {"member": "Mo(allyl) (X = allyl, allyl)", "ωB97M-V": 6.49, "PBE0-D3(BJ)": 6.53, "r²SCAN-D4": 6.59, "B2GP-PLYP-D3(BJ)": 6.62, "CCSD(T)": 6.6}, {"member": "MoH (X = H)", "ωB97M-V": 7.49, "PBE0-D3(BJ)": 7.72, "r²SCAN-D4": 7.92, "B2GP-PLYP-D3(BJ)": 7.57, "CCSD(T)": 7.65}, {"member": "MoMe (X = Me)", "ωB97M-V": 7.18, "PBE0-D3(BJ)": 7.38, "r²SCAN-D4": 7.58, "B2GP-PLYP-D3(BJ)": 7.28, "CCSD(T)": 7.38}, {"member": "MoEt (X = Et)", "ωB97M-V": 6.97, "PBE0-D3(BJ)": 7.15, "r²SCAN-D4": 7.35, "B2GP-PLYP-D3(BJ)": 7.08, "CCSD(T)": 7.18}, {"member": "MoF (X = F)", "ωB97M-V": 7.91, "PBE0-D3(BJ)": 8.11, "r²SCAN-D4": 8.31, "B2GP-PLYP-D3(BJ)": 7.95, "CCSD(T)": 8.05}, {"member": "MoCl (X = Cl)", "ωB97M-V": 8.03, "PBE0-D3(BJ)": 8.19, "r²SCAN-D4": 8.35, "B2GP-PLYP-D3(BJ)": 8.07, "CCSD(T)": 8.17}, {"member": "MoBr (X = Br)", "note": "The spin–orbit shift, which is only rough for a transition metal's ions, is 0.11 eV for this value.", "ωB97M-V": 7.99, "PBE0-D3(BJ)": 8.12, "r²SCAN-D4": 8.26, "B2GP-PLYP-D3(BJ)": 8.01, "CCSD(T)": 8.12}, {"member": "MoI (X = I)", "note": "The spin–orbit shift, which is only rough for a transition metal's ions, is 0.22 eV for this value.", "ωB97M-V": 7.86, "PBE0-D3(BJ)": 7.96, "r²SCAN-D4": 8.08, "B2GP-PLYP-D3(BJ)": 7.86, "CCSD(T)": 7.96}, {"member": "Mo(NH2) (X = NH2, amido)", "note": "Mo(NH2) keeps 1 imaginary mode, of up to 197i cm⁻¹, which pushing the atoms that way didn't remove.", "ωB97M-V": 6.81, "PBE0-D3(BJ)": 6.83, "r²SCAN-D4": 6.83, "B2GP-PLYP-D3(BJ)": 6.87, "CCSD(T)": 6.78}, {"member": "Mo(NMe2) (X = NMe2, dimethylamido)", "note": "In the reference determinant of B2GP-PLYP-D3(BJ), Mo(NMe2)⁺ at the neutral's structure is a mixture of spins (⟨S²⟩ is 6.63, against 6.00 for a pure quintet), which makes B2GP-PLYP-D3(BJ) less sure.", "ωB97M-V": 6.19, "PBE0-D3(BJ)": 6.13, "r²SCAN-D4": 6.1, "B2GP-PLYP-D3(BJ)": 6.26, "CCSD(T)": 6.17}, {"member": "Mo(OH) (X = OH, hydroxo)", "ωB97M-V": 7.48, "PBE0-D3(BJ)": 7.66, "r²SCAN-D4": 7.85, "B2GP-PLYP-D3(BJ)": 7.53, "CCSD(T)": 7.65}, {"member": "Mo(OMe) (X = OMe, methoxo)", "note": "In r²SCAN-D4, Mo(OMe)⁺ at the neutral's structure slid away from the electronic state that it started in.", "ωB97M-V": 7.23, "PBE0-D3(BJ)": 7.37, "r²SCAN-D4": 7.36, "B2GP-PLYP-D3(BJ)": 7.26, "CCSD(T)": 7.38}, {"member": "Mo(OEt) (X = OEt, ethoxo)", "note": "In r²SCAN-D4, Mo(OEt)⁺ at the neutral's structure slid away from the electronic state that it started in.", "ωB97M-V": 7.17, "PBE0-D3(BJ)": 7.28, "r²SCAN-D4": 7.26, "B2GP-PLYP-D3(BJ)": 7.2, "CCSD(T)": 7.32}, {"member": "Mo(O2CH) (X = O2CH, formato)", "ωB97M-V": 7.48, "PBE0-D3(BJ)": 7.59, "r²SCAN-D4": 7.67, "B2GP-PLYP-D3(BJ)": 7.49, "CCSD(T)": 7.57}, {"member": "Mo(acac) (X = acac, acetylacetonato)", "note": "The methods disagree on the spin of Mo(acac): the quartet is lower in PBE0-D3(BJ) and r²SCAN-D4, by up to 0.12 eV. The relaxed Mo(acac) is taken as the sextet in every method.", "ωB97M-V": 5.7, "PBE0-D3(BJ)": 5.75, "r²SCAN-D4": 5.81, "B2GP-PLYP-D3(BJ)": 5.68, "CCSD(T)": 5.83}, {"member": "Mo(Me-amd) (X = Me-amd, N,N'-dimethylacetamidinato)", "ωB97M-V": 5.66, "PBE0-D3(BJ)": 5.7, "r²SCAN-D4": 5.77, "B2GP-PLYP-D3(BJ)": 5.61, "CCSD(T)": 5.75}, {"member": "Mo(dmae) (X = dmae, 2-dimethylaminoethoxo)", "ωB97M-V": 5.64, "PBE0-D3(BJ)": 5.7, "r²SCAN-D4": 5.79, "B2GP-PLYP-D3(BJ)": 5.62, "CCSD(T)": 5.75}], "agreement": {"margin": 0.05, "all methods": {"on_each_member's_sign": {"agree": 21, "disagree": 0}, "on_each_pair's_order": {"agree": 191, "disagree": 2, "too_close_to_tell": 17}}, "PBE0-D3(BJ) against ωB97M-V": {"on_each_member's_sign": {"agree": 21, "disagree": 0}, "on_each_pair's_order": {"agree": 195, "disagree": 0, "too_close_to_tell": 15}, "mean_difference": 0.091, "mean_absolute_difference_as_percent_of_the_mean_size": 1.4, "mean_absolute_difference_in_changes_between_members_as_percent_of_their_mean_size": 9.7}, "r²SCAN-D4 against ωB97M-V": {"on_each_member's_sign": {"agree": 21, "disagree": 0}, "on_each_pair's_order": {"agree": 191, "disagree": 1, "too_close_to_tell": 18}, "mean_difference": 0.189, "mean_absolute_difference_as_percent_of_the_mean_size": 2.9, "mean_absolute_difference_in_changes_between_members_as_percent_of_their_mean_size": 16.7}, "B2GP-PLYP-D3(BJ) against ωB97M-V": {"on_each_member's_sign": {"agree": 21, "disagree": 0}, "on_each_pair's_order": {"agree": 197, "disagree": 0, "too_close_to_tell": 13}, "mean_difference": 0.0252, "mean_absolute_difference_as_percent_of_the_mean_size": 0.7, "mean_absolute_difference_in_changes_between_members_as_percent_of_their_mean_size": 6.4}, "CCSD(T) against ωB97M-V": {"on_each_member's_sign": {"agree": 20, "disagree": 0}, "on_each_pair's_order": {"agree": 179, "disagree": 0, "too_close_to_tell": 11}, "mean_difference": 0.112, "mean_absolute_difference_as_percent_of_the_mean_size": 1.7, "mean_absolute_difference_in_changes_between_members_as_percent_of_their_mean_size": 7.0}}}, {"quantity": "the adiabatic ionisation energy, in eV", "methods_and_checks": ["Single points in PySCF, in a triple-zeta basis with diffuse functions (quadruple zeta for CCSD(T)), on ωB97X-D3(BJ) structures, with a shared spin–orbit shift and, unless the value is vertical, zero-point energy. A member may never have been made. Each ion has the lowest form that any start reached. Other isomers weren't searched for, and may lie lower. The check that follows covers only the members that are marked as within it. On 23 measured adiabatic ionisation energies of transition metals' compounds (small oxides, carbonyls, Cp compounds and three monofluorides), ωB97M-V is off by a mean of 0.22 eV (2.9%), which passes the limit of 5% that was set beforehand, as do its trends."], "members": [{"member": "MoCp (X = Cp)", "note": "It's within the check.", "ωB97M-V": 5.75, "PBE0-D3(BJ)": 5.79, "r²SCAN-D4": 5.93, "B2GP-PLYP-D3(BJ)": 5.63, "CCSD(T)": 5.77}, {"member": "Mo(MeCp) (X = MeCp, methylcyclopentadienyl)", "note": "It's within the check.", "ωB97M-V": 5.54, "PBE0-D3(BJ)": 5.57, "r²SCAN-D4": 5.72, "B2GP-PLYP-D3(BJ)": 5.42, "CCSD(T)": 5.58}, {"member": "Mo(EtCp) (X = EtCp, ethylcyclopentadienyl)", "note": "Mo(EtCp)⁺ has 1 new Mo–C contact at a bonding distance (2.55 Å). So this value isn't comparable with an intact ion's.", "ωB97M-V": 5.49, "PBE0-D3(BJ)": 5.55, "r²SCAN-D4": 5.68, "B2GP-PLYP-D3(BJ)": 5.37, "CCSD(T)": 5.5}, {"member": "Mo(iPrCp) (X = iPrCp, isopropylcyclopentadienyl)", "note": "Mo(iPrCp)⁺ has 1 new Mo–C contact at a bonding distance (2.53 Å). So this value isn't comparable with an intact ion's.", "ωB97M-V": 5.44, "PBE0-D3(BJ)": 5.48, "r²SCAN-D4": 5.62, "B2GP-PLYP-D3(BJ)": 5.31}, {"member": "Mo(allyl) (X = allyl, allyl)", "ωB97M-V": 5.93, "PBE0-D3(BJ)": 6.02, "r²SCAN-D4": 6.09, "B2GP-PLYP-D3(BJ)": 6.08, "CCSD(T)": 6.07}, {"member": "MoH (X = H)", "ωB97M-V": 7.48, "PBE0-D3(BJ)": 7.71, "r²SCAN-D4": 7.92, "B2GP-PLYP-D3(BJ)": 7.56, "CCSD(T)": 7.65}, {"member": "MoMe (X = Me)", "ωB97M-V": 7.16, "PBE0-D3(BJ)": 7.35, "r²SCAN-D4": 7.55, "B2GP-PLYP-D3(BJ)": 7.25, "CCSD(T)": 7.36}, {"member": "MoEt (X = Et)", "note": "MoEt⁺ has 1 new Mo–C contact at a bonding distance (2.40 Å) and 1 new Mo–H contact at a bonding distance (1.95 Å). So this value isn't comparable with an intact ion's.", "ωB97M-V": 6.5, "PBE0-D3(BJ)": 6.65, "r²SCAN-D4": 6.77, "B2GP-PLYP-D3(BJ)": 6.59, "CCSD(T)": 6.65}, {"member": "MoF (X = F)", "ωB97M-V": 7.86, "PBE0-D3(BJ)": 8.05, "r²SCAN-D4": 8.26, "B2GP-PLYP-D3(BJ)": 7.9, "CCSD(T)": 8.01}, {"member": "MoCl (X = Cl)", "ωB97M-V": 7.99, "PBE0-D3(BJ)": 8.14, "r²SCAN-D4": 8.31, "B2GP-PLYP-D3(BJ)": 8.03, "CCSD(T)": 8.14}, {"member": "MoBr (X = Br)", "note": "The spin–orbit shift, which is only rough for a transition metal's ions, is 0.10 eV for this value.", "ωB97M-V": 7.95, "PBE0-D3(BJ)": 8.08, "r²SCAN-D4": 8.23, "B2GP-PLYP-D3(BJ)": 7.98, "CCSD(T)": 8.1}, {"member": "MoI (X = I)", "note": "The spin–orbit shift, which is only rough for a transition metal's ions, is 0.20 eV for this value.", "ωB97M-V": 7.85, "PBE0-D3(BJ)": 7.83, "r²SCAN-D4": 7.83, "B2GP-PLYP-D3(BJ)": 7.76, "CCSD(T)": 7.78}, {"member": "Mo(NH2) (X = NH2, amido)", "note": "Mo(NH2) keeps 1 imaginary mode, of up to 197i cm⁻¹, which pushing the atoms that way didn't remove.", "ωB97M-V": 6.75, "PBE0-D3(BJ)": 6.77, "r²SCAN-D4": 6.78, "B2GP-PLYP-D3(BJ)": 6.73, "CCSD(T)": 6.71}, {"member": "Mo(NMe2) (X = NMe2, dimethylamido)", "ωB97M-V": 6.14, "PBE0-D3(BJ)": 6.09, "r²SCAN-D4": 6.07, "B2GP-PLYP-D3(BJ)": 6.14, "CCSD(T)": 6.06}, {"member": "Mo(OH) (X = OH, hydroxo)", "ωB97M-V": 7.39, "PBE0-D3(BJ)": 7.57, "r²SCAN-D4": 7.76, "B2GP-PLYP-D3(BJ)": 7.46, "CCSD(T)": 7.58}, {"member": "Mo(OMe) (X = OMe, methoxo)", "ωB97M-V": 7.11, "PBE0-D3(BJ)": 7.17, "r²SCAN-D4": 7.18, "B2GP-PLYP-D3(BJ)": 7.03, "CCSD(T)": 7.1}, {"member": "Mo(OEt) (X = OEt, ethoxo)", "ωB97M-V": 7.01, "PBE0-D3(BJ)": 7.05, "r²SCAN-D4": 7.05, "B2GP-PLYP-D3(BJ)": 6.92, "CCSD(T)": 6.99}, {"member": "Mo(O2CH) (X = O2CH, formato)", "ωB97M-V": 6.71, "PBE0-D3(BJ)": 6.78, "r²SCAN-D4": 6.85, "B2GP-PLYP-D3(BJ)": 6.71, "CCSD(T)": 6.74}, {"member": "Mo(acac) (X = acac, acetylacetonato)", "note": "The methods disagree on the spin of Mo(acac): the quartet is lower in PBE0-D3(BJ) and r²SCAN-D4, by up to 0.12 eV. The relaxed Mo(acac) is taken as the sextet in every method.", "ωB97M-V": 5.31, "PBE0-D3(BJ)": 5.3, "r²SCAN-D4": 5.36, "B2GP-PLYP-D3(BJ)": 5.24, "CCSD(T)": 5.42}, {"member": "Mo(Me-amd) (X = Me-amd, N,N'-dimethylacetamidinato)", "ωB97M-V": 5.19, "PBE0-D3(BJ)": 5.18, "r²SCAN-D4": 5.27, "B2GP-PLYP-D3(BJ)": 5.1, "CCSD(T)": 5.27}, {"member": "Mo(dmae) (X = dmae, 2-dimethylaminoethoxo)", "ωB97M-V": 5.29, "PBE0-D3(BJ)": 5.32, "r²SCAN-D4": 5.4, "B2GP-PLYP-D3(BJ)": 5.22, "CCSD(T)": 5.36}], "agreement": {"margin": 0.05, "all methods": {"on_each_member's_sign": {"agree": 21, "disagree": 0}, "on_each_pair's_order": {"agree": 198, "disagree": 1, "too_close_to_tell": 11}}, "PBE0-D3(BJ) against ωB97M-V": {"on_each_member's_sign": {"agree": 21, "disagree": 0}, "on_each_pair's_order": {"agree": 202, "disagree": 0, "too_close_to_tell": 8}, "mean_difference": 0.0767, "mean_absolute_difference_as_percent_of_the_mean_size": 1.3, "mean_absolute_difference_in_changes_between_members_as_percent_of_their_mean_size": 7.9}, "r²SCAN-D4 against ωB97M-V": {"on_each_member's_sign": {"agree": 21, "disagree": 0}, "on_each_pair's_order": {"agree": 198, "disagree": 1, "too_close_to_tell": 11}, "mean_difference": 0.18, "mean_absolute_difference_as_percent_of_the_mean_size": 2.9, "mean_absolute_difference_in_changes_between_members_as_percent_of_their_mean_size": 14.7}, "B2GP-PLYP-D3(BJ) against ωB97M-V": {"on_each_member's_sign": {"agree": 21, "disagree": 0}, "on_each_pair's_order": {"agree": 203, "disagree": 0, "too_close_to_tell": 7}, "mean_difference": -0.0195, "mean_absolute_difference_as_percent_of_the_mean_size": 1.2, "mean_absolute_difference_in_changes_between_members_as_percent_of_their_mean_size": 8.6}, "CCSD(T) against ωB97M-V": {"on_each_member's_sign": {"agree": 20, "disagree": 0}, "on_each_pair's_order": {"agree": 183, "disagree": 0, "too_close_to_tell": 7}, "mean_difference": 0.072, "mean_absolute_difference_as_percent_of_the_mean_size": 1.4, "mean_absolute_difference_in_changes_between_members_as_percent_of_their_mean_size": 9.1}}}, {"quantity": "the adiabatic electron affinity, in eV", "methods_and_checks": ["Single points in PySCF, in a triple-zeta basis with diffuse functions (quadruple zeta for CCSD(T)), on ωB97X-D3(BJ) structures, with a shared spin–orbit shift and, unless the value is vertical, zero-point energy. A member may never have been made. Each ion has the lowest form that any start reached. Other isomers weren't searched for, and may lie lower. The check that follows covers only the members that are marked as within it. On 36 measured adiabatic electron affinities of transition metals' compounds (mostly oxides and carbonyls, with only two halides), ωB97M-V is off by a mean of 0.20 eV (9.8%), which passes the limit of 12% that was set beforehand, as do its trends."], "members": [{"member": "MoCp (X = Cp)", "note": "It's within the check.", "ωB97M-V": 0.94, "PBE0-D3(BJ)": 0.97, "r²SCAN-D4": 1.06, "B2GP-PLYP-D3(BJ)": 0.95, "CCSD(T)": 1.12}, {"member": "Mo(MeCp) (X = MeCp, methylcyclopentadienyl)", "note": "It's within the check.", "ωB97M-V": 0.94, "PBE0-D3(BJ)": 0.95, "r²SCAN-D4": 1.03, "B2GP-PLYP-D3(BJ)": 0.93, "CCSD(T)": 1.09}, {"member": "Mo(EtCp) (X = EtCp, ethylcyclopentadienyl)", "note": "It's within the check.", "ωB97M-V": 0.96, "PBE0-D3(BJ)": 0.96, "r²SCAN-D4": 1.05, "B2GP-PLYP-D3(BJ)": 0.95, "CCSD(T)": 1.12}, {"member": "Mo(iPrCp) (X = iPrCp, isopropylcyclopentadienyl)", "note": "It's within the check.", "ωB97M-V": 0.97, "PBE0-D3(BJ)": 0.97, "r²SCAN-D4": 1.07, "B2GP-PLYP-D3(BJ)": 0.95}, {"member": "Mo(allyl) (X = allyl, allyl)", "note": "The triplet of Mo(allyl)⁻ lies too close to its quintet to be sure of its spin.", "ωB97M-V": 0.56, "PBE0-D3(BJ)": 0.66, "r²SCAN-D4": 0.67, "B2GP-PLYP-D3(BJ)": 0.56, "CCSD(T)": 0.71}, {"member": "MoH (X = H)", "note": "The methods disagree on the spin of MoH⁻: the septet is lower in PBE0-D3(BJ) and r²SCAN-D4, by up to 0.05 eV. The relaxed MoH⁻ is taken as the quintet in every method. In the reference determinant of CCSD(T), MoH⁻ is a mixture of spins (⟨S²⟩ is 6.57, against 6.00 for a pure quintet), which makes CCSD(T) and B2GP-PLYP-D3(BJ) less sure.", "ωB97M-V": 0.53, "PBE0-D3(BJ)": 0.35, "r²SCAN-D4": 0.36, "B2GP-PLYP-D3(BJ)": 0.41, "CCSD(T)": 0.57}, {"member": "MoMe (X = Me)", "note": "In the reference determinant of B2GP-PLYP-D3(BJ), MoMe⁻ is a mixture of spins (⟨S²⟩ is 6.60, against 6.00 for a pure quintet), which makes B2GP-PLYP-D3(BJ) less sure.", "ωB97M-V": 0.58, "PBE0-D3(BJ)": 0.36, "r²SCAN-D4": 0.36, "B2GP-PLYP-D3(BJ)": 0.45, "CCSD(T)": 0.63}, {"member": "MoEt (X = Et)", "note": "In the reference determinant of B2GP-PLYP-D3(BJ), MoEt⁻ is a mixture of spins (⟨S²⟩ is 6.59, against 6.00 for a pure quintet), which makes B2GP-PLYP-D3(BJ) less sure.", "ωB97M-V": 0.58, "PBE0-D3(BJ)": 0.33, "r²SCAN-D4": 0.33, "B2GP-PLYP-D3(BJ)": 0.43, "CCSD(T)": 0.63}, {"member": "MoF (X = F)", "note": "The methods disagree on the spin of MoF⁻: the septet is lower in r²SCAN-D4, by up to 0.07 eV. The relaxed MoF⁻ is taken as the quintet in every method.", "ωB97M-V": 0.88, "PBE0-D3(BJ)": 0.65, "r²SCAN-D4": 0.61, "B2GP-PLYP-D3(BJ)": 0.79, "CCSD(T)": 0.94}, {"member": "MoCl (X = Cl)", "note": "The quintet of MoCl⁻ lies too close to its septet to be sure of its spin.", "ωB97M-V": 1.12, "PBE0-D3(BJ)": 1.14, "r²SCAN-D4": 1.17, "B2GP-PLYP-D3(BJ)": 1.08, "CCSD(T)": 1.23}, {"member": "MoBr (X = Br)", "ωB97M-V": 1.24, "PBE0-D3(BJ)": 1.26, "r²SCAN-D4": 1.31, "B2GP-PLYP-D3(BJ)": 1.2, "CCSD(T)": 1.36}, {"member": "MoI (X = I)", "ωB97M-V": 1.38, "PBE0-D3(BJ)": 1.4, "r²SCAN-D4": 1.45, "B2GP-PLYP-D3(BJ)": 1.32, "CCSD(T)": 1.49}, {"member": "Mo(NH2) (X = NH2, amido)", "note": "Mo(NH2) keeps 1 imaginary mode, of up to 197i cm⁻¹, which pushing the atoms that way didn't remove.", "ωB97M-V": 0.61, "PBE0-D3(BJ)": 0.4, "r²SCAN-D4": 0.4, "B2GP-PLYP-D3(BJ)": 0.51, "CCSD(T)": 0.69}, {"member": "Mo(NMe2) (X = NMe2, dimethylamido)", "note": "In the reference determinant of B2GP-PLYP-D3(BJ), Mo(NMe2)⁻ is a mixture of spins (⟨S²⟩ is 6.49, against 6.00 for a pure quintet), which makes B2GP-PLYP-D3(BJ) less sure.", "ωB97M-V": 0.66, "PBE0-D3(BJ)": 0.41, "r²SCAN-D4": 0.4, "B2GP-PLYP-D3(BJ)": 0.51, "CCSD(T)": 0.7}, {"member": "Mo(OH) (X = OH, hydroxo)", "ωB97M-V": 0.74, "PBE0-D3(BJ)": 0.5, "r²SCAN-D4": 0.49, "B2GP-PLYP-D3(BJ)": 0.64, "CCSD(T)": 0.8}, {"member": "Mo(OMe) (X = OMe, methoxo)", "ωB97M-V": 0.74, "PBE0-D3(BJ)": 0.5, "r²SCAN-D4": 0.48, "B2GP-PLYP-D3(BJ)": 0.62, "CCSD(T)": 0.8}, {"member": "Mo(OEt) (X = OEt, ethoxo)", "ωB97M-V": 0.76, "PBE0-D3(BJ)": 0.51, "r²SCAN-D4": 0.48, "B2GP-PLYP-D3(BJ)": 0.63, "CCSD(T)": 0.81}, {"member": "Mo(O2CH) (X = O2CH, formato)", "note": "The quintet of Mo(O2CH)⁻ lies too close to its septet to be sure of its spin.", "ωB97M-V": 0.98, "PBE0-D3(BJ)": 1.02, "r²SCAN-D4": 1.05, "B2GP-PLYP-D3(BJ)": 0.96, "CCSD(T)": 1.08}, {"member": "Mo(acac) (X = acac, acetylacetonato)", "note": "The methods disagree on the spin of Mo(acac): the quartet is lower in PBE0-D3(BJ) and r²SCAN-D4, by up to 0.12 eV. The relaxed Mo(acac) is taken as the sextet in every method. The methods disagree on the spin of Mo(acac)⁻: the septet is lower in ωB97M-V, by up to 0.02 eV. The relaxed Mo(acac)⁻ is taken as the quintet in every method. Its own record has more doubts.", "ωB97M-V": 0.71, "PBE0-D3(BJ)": 0.9, "r²SCAN-D4": 0.95, "B2GP-PLYP-D3(BJ)": 0.73, "CCSD(T)": 0.88}, {"member": "Mo(Me-amd) (X = Me-amd, N,N'-dimethylacetamidinato)", "note": "The quintet of Mo(Me-amd)⁻ lies too close to its septet to be sure of its spin.", "ωB97M-V": 0.44, "PBE0-D3(BJ)": 0.46, "r²SCAN-D4": 0.53, "B2GP-PLYP-D3(BJ)": 0.39, "CCSD(T)": 0.52}, {"member": "Mo(dmae) (X = dmae, 2-dimethylaminoethoxo)", "note": "Mo(dmae)⁻ has 1 stretched or broken Mo–N bond (4.62 Å). So this value isn't comparable with an intact ion's. The methods disagree on the spin of Mo(dmae)⁻: the septet is lower in PBE0-D3(BJ) and r²SCAN-D4, by up to 0.11 eV. The relaxed Mo(dmae)⁻ is taken as the quintet in every method.", "ωB97M-V": 0.5, "PBE0-D3(BJ)": 0.24, "r²SCAN-D4": 0.22, "B2GP-PLYP-D3(BJ)": 0.31, "CCSD(T)": 0.48}], "agreement": {"margin": 0.05, "all methods": {"on_each_member's_sign": {"agree": 21, "disagree": 0}, "on_each_pair's_order": {"agree": 163, "disagree": 12, "too_close_to_tell": 35}}, "PBE0-D3(BJ) against ωB97M-V": {"on_each_member's_sign": {"agree": 21, "disagree": 0}, "on_each_pair's_order": {"agree": 164, "disagree": 10, "too_close_to_tell": 36}, "mean_difference": -0.0895, "mean_absolute_difference_as_percent_of_the_mean_size": 16.5, "mean_absolute_difference_in_changes_between_members_as_percent_of_their_mean_size": 56.2}, "r²SCAN-D4 against ωB97M-V": {"on_each_member's_sign": {"agree": 21, "disagree": 0}, "on_each_pair's_order": {"agree": 164, "disagree": 12, "too_close_to_tell": 34}, "mean_difference": -0.0643, "mean_absolute_difference_as_percent_of_the_mean_size": 21.1, "mean_absolute_difference_in_changes_between_members_as_percent_of_their_mean_size": 69.5}, "B2GP-PLYP-D3(BJ) against ωB97M-V": {"on_each_member's_sign": {"agree": 21, "disagree": 0}, "on_each_pair's_order": {"agree": 178, "disagree": 1, "too_close_to_tell": 31}, "mean_difference": -0.0714, "mean_absolute_difference_as_percent_of_the_mean_size": 9.3, "mean_absolute_difference_in_changes_between_members_as_percent_of_their_mean_size": 24.7}, "CCSD(T) against ωB97M-V": {"on_each_member's_sign": {"agree": 20, "disagree": 0}, "on_each_pair's_order": {"agree": 163, "disagree": 0, "too_close_to_tell": 27}, "mean_difference": 0.09, "mean_absolute_difference_as_percent_of_the_mean_size": 11.6, "mean_absolute_difference_in_changes_between_members_as_percent_of_their_mean_size": 20.7}}}, {"quantity": "the peak of the total cross section for ionisation by electrons, in Å²", "methods_and_checks": ["The binary-encounter-Bethe (BEB) model, on PySCF's Hartree–Fock orbitals with its threshold moved to DFT's ionisation energy, or on G₀W₀'s levels from ωB97X-D3(BJ). Both have core potentials beyond Ne. On 1 measured peak cross section of a transition metal's compound, BEB on Hartree–Fock's levels is off by 0.30 Å² (2.0%), but that is too few to judge."], "members": [{"member": "MoCp (X = Cp)", "BEB on Hartree–Fock's levels": 16.8, "BEB on G₀W₀'s levels": 20.1}, {"member": "Mo(MeCp) (X = MeCp, methylcyclopentadienyl)", "BEB on Hartree–Fock's levels": 19.1, "BEB on G₀W₀'s levels": 23.1}, {"member": "Mo(EtCp) (X = EtCp, ethylcyclopentadienyl)", "BEB on Hartree–Fock's levels": 21.6, "BEB on G₀W₀'s levels": 26.1}, {"member": "Mo(iPrCp) (X = iPrCp, isopropylcyclopentadienyl)", "BEB on Hartree–Fock's levels": 24.1, "BEB on G₀W₀'s levels": 29.0}, {"member": "Mo(allyl) (X = allyl, allyl)", "BEB on Hartree–Fock's levels": 14.6, "BEB on G₀W₀'s levels": 17.3}, {"member": "MoH (X = H)", "BEB on Hartree–Fock's levels": 6.71, "BEB on G₀W₀'s levels": 7.72}, {"member": "MoMe (X = Me)", "BEB on Hartree–Fock's levels": 9.44, "BEB on G₀W₀'s levels": 11.0}, {"member": "MoEt (X = Et)", "BEB on Hartree–Fock's levels": 12.1, "BEB on G₀W₀'s levels": 14.1}, {"member": "MoF (X = F)", "BEB on Hartree–Fock's levels": 6.17, "BEB on G₀W₀'s levels": 7.57}, {"member": "MoCl (X = Cl)", "BEB on Hartree–Fock's levels": 9.2, "BEB on G₀W₀'s levels": 10.6}, {"member": "MoBr (X = Br)", "BEB on Hartree–Fock's levels": 10.3, "BEB on G₀W₀'s levels": 11.7}, {"member": "MoI (X = I)", "BEB on Hartree–Fock's levels": 11.9, "BEB on G₀W₀'s levels": 13.2}, {"member": "Mo(NH2) (X = NH2, amido)", "note": "Mo(NH2) keeps 1 imaginary mode, of up to 197i cm⁻¹, which pushing the atoms that way didn't remove.", "BEB on Hartree–Fock's levels": 8.99, "BEB on G₀W₀'s levels": 10.4}, {"member": "Mo(NMe2) (X = NMe2, dimethylamido)", "BEB on Hartree–Fock's levels": 14.2, "BEB on G₀W₀'s levels": 16.5}, {"member": "Mo(OH) (X = OH, hydroxo)", "BEB on Hartree–Fock's levels": 7.44, "BEB on G₀W₀'s levels": 9.04}, {"member": "Mo(OMe) (X = OMe, methoxo)", "BEB on Hartree–Fock's levels": 10.1, "BEB on G₀W₀'s levels": 12.0}, {"member": "Mo(OEt) (X = OEt, ethoxo)", "BEB on Hartree–Fock's levels": 12.6, "BEB on G₀W₀'s levels": 14.9}, {"member": "Mo(O2CH) (X = O2CH, formato)", "BEB on Hartree–Fock's levels": 9.75, "BEB on G₀W₀'s levels": 11.8}, {"member": "Mo(acac) (X = acac, acetylacetonato)", "note": "The methods disagree on the spin of Mo(acac): the quartet is lower in PBE0-D3(BJ) and r²SCAN-D4, by up to 0.12 eV. The relaxed Mo(acac) is taken as the sextet in every method.", "BEB on Hartree–Fock's levels": 18.9, "BEB on G₀W₀'s levels": 22.9}, {"member": "Mo(Me-amd) (X = Me-amd, N,N'-dimethylacetamidinato)", "BEB on Hartree–Fock's levels": 19.7, "BEB on G₀W₀'s levels": 23.7}, {"member": "Mo(dmae) (X = dmae, 2-dimethylaminoethoxo)", "BEB on Hartree–Fock's levels": 19.2, "BEB on G₀W₀'s levels": 23.1}], "agreement": {"BEB on G₀W₀'s levels against BEB on Hartree–Fock's levels": {"on_each_member's_sign": {"agree": 21, "disagree": 0}, "on_each_pair's_order": {"agree": 207, "disagree": 2, "too_close_to_tell": 1}, "mean_difference": 2.52, "mean_absolute_difference_as_percent_of_the_mean_size": 18.7, "mean_absolute_difference_in_changes_between_members_as_percent_of_their_mean_size": 22.8}}}, {"quantity": "the mean static electronic polarisability, in Å³", "methods_and_checks": ["ωB97M-V without its VV10 term, in PySCF, with all electrons in x2c-TZVPPall and diffuse functions. The polarisability is the electronic part alone, from the dipole in small static fields. The check that follows covers only the members that are marked as within it. On 16 measured polarisabilities (of hydrides, halides, three metallocenes and OsO4), ωB97M-V is off by a mean of 0.31 Å³ (3.6%), which passes the limit of 6% that was set beforehand, as do its trends."], "members": [{"member": "MoCp (X = Cp)", "note": "It has no value, since the dipole didn't change linearly with the field."}, {"member": "Mo(MeCp) (X = MeCp, methylcyclopentadienyl)", "note": "It has no value, since the dipole didn't change linearly with the field."}, {"member": "Mo(EtCp) (X = EtCp, ethylcyclopentadienyl)", "note": "It has no value, since the dipole didn't change linearly with the field."}, {"member": "Mo(iPrCp) (X = iPrCp, isopropylcyclopentadienyl)", "note": "It has no value, since the dipole didn't change linearly with the field."}, {"member": "Mo(allyl) (X = allyl, allyl)", "ωB97M-V": 13.3}, {"member": "MoH (X = H)", "ωB97M-V": 10.1}, {"member": "MoMe (X = Me)", "ωB97M-V": 12.1}, {"member": "MoEt (X = Et)", "ωB97M-V": 14.4}, {"member": "MoF (X = F)", "ωB97M-V": 8.7}, {"member": "MoCl (X = Cl)", "ωB97M-V": 10.2}, {"member": "MoBr (X = Br)", "ωB97M-V": 11.2}, {"member": "MoI (X = I)", "ωB97M-V": 13.1}, {"member": "Mo(NH2) (X = NH2, amido)", "note": "Mo(NH2) keeps 1 imaginary mode, of up to 197i cm⁻¹, which pushing the atoms that way didn't remove.", "ωB97M-V": 11.2}, {"member": "Mo(NMe2) (X = NMe2, dimethylamido)", "ωB97M-V": 15.8}, {"member": "Mo(OH) (X = OH, hydroxo)", "ωB97M-V": 10.0}, {"member": "Mo(OMe) (X = OMe, methoxo)", "ωB97M-V": 12.4}, {"member": "Mo(OEt) (X = OEt, ethoxo)", "ωB97M-V": 14.1}, {"member": "Mo(O2CH) (X = O2CH, formato)", "ωB97M-V": 11.1}, {"member": "Mo(acac) (X = acac, acetylacetonato)", "note": "The methods disagree on the spin of Mo(acac): the quartet is lower in PBE0-D3(BJ) and r²SCAN-D4, by up to 0.12 eV. The relaxed Mo(acac) is taken as the sextet in every method.", "ωB97M-V": 24.1}, {"member": "Mo(Me-amd) (X = Me-amd, N,N'-dimethylacetamidinato)", "ωB97M-V": 21.9}, {"member": "Mo(dmae) (X = dmae, 2-dimethylaminoethoxo)", "ωB97M-V": 21.2}]}]}